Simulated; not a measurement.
{"formula": "Li5NiCl8", "space_group": "Cmmm", "property": "band gap", "method": {"name": "HSE06, without phonons or spin–orbit coupling", "program": "dft", "known_error": "In our tests on 44 magnetic insulators of 3d metals, HSE06 missed the measured gap, mostly an edge of absorption, by 0.7 eV on average, and was usually too wide."}, "notes": ["The least direct gap is taken within one spin.", "HSE06's band edges were sought on its k-mesh, at points where the ground state's bands lie at or near their edges, and where its own levels pointed to a narrower gap. So a place that symmetry doesn't fix is usually taken from those bands, and is only rough.", "HSE06 can hold up moments and open a false gap in a compound that is really a metal, as many with one d electron or a mixed valence are.", "Coordinates of k are in the reciprocal axes of the conventional cell.", "The remaining notes are on the crystal's structure and ground state.", "r²SCAN+U can choose the wrong magnetic order, or give one to a crystal that really has none."], "caution": "The crystal's structure or ground state is in some doubt; see the notes after the results.", "structure": {"cell": {"a": 7.105, "b": 10.439, "c": 7.078}, "sites": [["Li", "2a", 0, 0, 0], ["Li", "8m", 0.25, 0.25, 0.2448], ["Ni", "2d", 0, 0, 0.5], ["Cl", "4i", 0, 0.2504, 0], ["Cl", "4j", 0, 0.2362, 0.5], ["Cl", "8o", 0.2256, 0, 0.2731]], "relaxed_in": "r²SCAN+U (U = 2.4 eV on Ni)", "starting_structure": "a calculated one, made by putting other elements into a structure from the Materials Project or the Crystallography Open Database and relaxing it with the learned potential PET-OMat"}, "values": {"band_gap_eV": 1.31, "gap_type": "indirect, but nearly direct", "valence_top_at": "near k = (0.39, 0, 0.5)", "conduction_bottom_at": "zone-boundary point k = (0.5, 0.5, 0.5)", "least_direct_gap_eV": 1.32, "least_direct_gap_at": "near k = (0.44, 0, 0.5)", "sizes_of_the_largest_moments_within_atomic_spheres_μB": {"Ni": 1.07}}, "ground_state": {"method": "r²SCAN+U", "program": "dft", "energy_above_hull_meV_per_atom": 46, "band_gap_eV": 0.33, "magnetic_order": "ferromagnetic", "kind_of_order_is_decided_in_this_method": false}, "notes_on_the_results": {"notes": ["Both edges belong to the majority spin.", "The remaining notes are on the crystal's structure and ground state.", "The magnetic order is undecided, since the lowest states are too close to rank with confidence."]}, "run_times": {"this_property": ["HSE06 single point with band energies (14 atoms, 36 k-points, bands at 5 k-points, spin-polarised): 35 s on 16 vCPUs (Intel Xeon)."]}}